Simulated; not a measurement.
{"formula": "Ag3P11", "space_group": "Cm", "property": "piezoelectric response", "method": {"name": "r²SCAN, from the Berry phases and stresses of strained cells, the Born charges and the vibrations at Γ, at 0 K", "program": "dft", "known_error": "In our tests of r²SCAN on three crystals like wurtzite, d₃₃ was 2 to 20% from the measured one, and a soft crystal's coefficients, or those whose electrons' and atoms' parts largely cancel, can be much further off."}, "notes": ["The coefficients are the independent ones of one domain, in Voigt's notation, with x along a and y in the plane of a and b. e is for a held strain, and d for a free crystal."], "structure": {"cell": {"a": 13.049, "b": 7.587, "c": 6.637, "beta": 118.92}, "sites": [["Ag", "2a", 0, 0, 0], ["Ag", "2a", 0.2921, 0, 0.0269], ["Ag", "2a", 0.589, 0, 0.7982], ["P", "2a", 0.0832, 0, 0.7245], ["P", "2a", 0.4917, 0, 0.0485], ["P", "2a", 0.8104, 0, 0.0399], ["P", "4b", 0.0209, 0.2443, 0.5272], ["P", "4b", 0.0802, 0.2713, 0.2622], ["P", "4b", 0.2627, 0.3507, 0.498], ["P", "4b", 0.3333, 0.2775, 0.2676]], "relaxed_in": "r²SCAN", "starting_structure": "a measured one from the Crystallography Open Database"}, "values": {"largest_longitudinal_e_C_per_m2": 0.2, "largest_longitudinal_d_pC_per_N": 2.5, "largest_shear_d_pC_per_N": 3.5, "size_of_hydrostatic_d_pC_per_N": 0.9, "largest_longitudinal_g_mV_m_per_N": 25.5, "largest_thickness_coupling_k2_percent": 0.4, "largest_shear_thickness_coupling_k2_percent": 0.4, "largest_clamped_film_e31f_C_per_m2": 0.17, "largest_harvesting_figure_GPa": 0.3, "e_C_per_m2": {"e11": 0.01, "e12": 0.02, "e13": 0.01, "e15": -0.11, "e24": 0.08, "e26": 0.02, "e31": -0.18, "e32": 0.05, "e33": -0.06, "e35": 0.04}, "d_pC_per_N": {"d11": 0.1, "d12": 0.2, "d13": -0.1, "d15": -3.5, "d24": 2.1, "d26": 0.4, "d31": -1.2, "d32": 1.0, "d33": -0.7, "d35": 1.5}, "elastic_constants_GPa": {"C11": 158, "C12": 22.6, "C13": 34.4, "C22": 106, "C23": 39.2, "C33": 85.4, "C44": 37.9, "C55": 32.1, "C66": 33.3, "C15": 4.1, "C25": -0.5, "C35": 0.0, "C46": 0.6}}, "ground_state": {"method": "r²SCAN", "program": "dft", "energy_above_hull_meV_per_atom": 0, "magnetic_order": "none"}, "notes_on_the_results": {"notes": ["The longitudinal e is largest in size along (x, y, z) = (−0.75, 0.00, 0.66), at −0.20 C/m². Of that, −0.10 comes from the electrons with the atoms held, and −0.10 from the atoms' shifts, to which the vibration at 281 cm⁻¹ (98% P, by kinetic energy) gives −0.06.", "A plate's most nearly longitudinal thickness vibration has a coupling k² of up to 0.4%, with the plate's normal along (x, y, z) = (−0.64, 0.00, 0.77). Along it, the static permittivity with the cell held is 10.8, and the stiffness against stretching is 101 GPa. A shear thickness vibration's k² is up to 0.4%, with the normal along (x, y, z) = (−1.00, 0.00, 0.10). Its motion is along (x, y, z) = (0.02, 0.00, 1.00), with an e of 0.12 C/m² in size and a stiffness at zero field of 32.5 GPa. The static permittivity along that normal is 11.3.", "In a film that its substrate holds in the plane, the transverse coefficient e₃₁,f, which is the charge on its faces for a stretch in the plane, is up to 0.17 C/m² in size, with the film's normal along (x, y, z) = (0.08, 0.00, 1.00). With that normal, e₃₁,f is −0.17 C/m² for a stretch along (x, y, z) = (1.00, 0.00, −0.08), against +0.08 for one across that. Of the −0.17, −0.15 comes from the electrons with the atoms held, and −0.02 from the atoms' shifts. The harvesting figure e₃₁,f²/ε is up to 0.3 GPa, with the normal along (x, y, z) = (0.08, 0.00, 1.00), where the film's relative permittivity is 10.5.", "In size, the largest longitudinal d is 2.5 pC/N, along (x, y, z) = (−0.74, 0.00, 0.67). The largest voltage coefficient g of a plate with electrodes on its faces, which is d over the free crystal's permittivity, both along its normal, is 25.5 mV m/N, along (x, y, z) = (−0.73, 0.00, 0.69). The largest shear coefficient of any cut is 3.5 pC/N in size, with the field along (x, y, z) = (−1.00, 0.00, 0.06), and the shear in a plane that contains the field. The hydrostatic coefficient, which is the polarisation that an equal pressure on all sides gives, is 0.9 pC/N in size.", "The remaining notes are on the crystal's structure and ground state.", "At its size, the gap in r²SCAN is typically 20 to 40% too narrow, by our tests, and can be under half the real one."]}, "run_times": {"this_property": ["r²SCAN DFPT Γ-point phonons, permittivity and Born charges with their ground state (14 atoms, 75 k-points, further k-points of its own for the field's response): 99 s on 16 vCPUs (AMD EPYC).", "r²SCAN single point with Berry-phase polarisation, 5 runs (14 atoms, 5×5×5 k-mesh): 64 to 75 s each on 4 vCPUs (AMD EPYC), summing to 5.8 min.", "r²SCAN single point with Berry-phase polarisation, 4 runs (14 atoms, 5×5×5 k-mesh): 32 to 49 s each on 16 vCPUs (AMD EPYC), summing to 2.8 min.", "Together these used 95 vCPU-minutes."]}}